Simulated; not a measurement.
{"series": "A free film of tetragonal (P4₂/nmc) ZrO2 with (112) faces, 8 layers of cations thick, at its crystal's own lattice, bare", "what_changes": "the cell, in which a larger one allows more reconstructions", "about": "These values are gathered from the members' own records, and the series may have further members that aren't given here. A pair of members is compared in the methods that have both. The methods disagree on it if two put it in opposite orders, each by more than any stated margin, and it's otherwise too close to tell if one is within that margin. Signs are counted likewise. A percentage is null where the mean size is within the margin. Agreement between methods doesn't show that they're right.", "quantities": [{"quantity": "the mean surface energy of its two faces, in J/m²", "methods_and_checks": ["Single points, in VASP unless another code is named, on r²SCAN+rVV10 structures that the learned potential PET-MAD searched, at 0 K with static nuclei. One-shot HSE06 is HSE06's energy and levels on r²SCAN+rVV10's orbitals, without self-consistency. r²SCAN+rVV10's bare surface energies, as means over Wulff shapes, against 17 measured on oxides, nearly all by calorimetry on powders: 28% off on average (our mark is 25%), and 7 are too large in size; the changes between them are 79% off (mark 50%), and 37 of 49 go the right way. This missed our marks. The measurements disagree too: monoclinic ZrO2 has 3.45 J/m² by its heat of solution (Radha et al., 2009), and 1.93 by that of adsorbing water (Drazin and Castro, 2015). r²SCAN+rVV10's shifts of the outer atoms, against 18 from diffraction on TiO2, Al2O3, MgO and ZnO: 64% off on average (our mark is 40%), and 12 are too large in size; 16 of 18 have the right sign. This missed our marks. A search with twice the effort, from another seed, found a lower form, by over 0.02 J/m², in 0 of 40 bare films that keep their phase. The largest gain was 0.00 J/m², or 0% of their mean surface energy. The records give the forms so found, but a film with no such start may have missed as much."], "members": [{"member": "1×1", "note": "A film that we count as having left this phase is 0.11 J/m² lower in r²SCAN+rVV10. Any faces with which it leaves its phase are passed over, so its faces needn't be those that it has at other thicknesses.", "r²SCAN+rVV10": 1.909, "r²SCAN": 1.656, "PBEsol": 1.565, "LDA": 1.837, "one-shot HSE06": 1.533, "HSE06": 1.535}, {"member": "1×2", "note": "A film that we count as having left this phase is 0.11 J/m² lower in r²SCAN+rVV10. Any faces with which it leaves its phase are passed over, so its faces needn't be those that it has at other thicknesses.", "r²SCAN+rVV10": 1.912, "r²SCAN": 1.665, "PBEsol": 1.555, "LDA": 1.804, "one-shot HSE06": 1.535}, {"member": "2×1", "note": "It was cut through a plane of cations, which left at least one face grooved or stepped, with its outer plane only partly filled. Its layers here are equal groups of cations in order of their heights as cut, and one may span two planes.", "r²SCAN+rVV10": 1.721, "r²SCAN": 1.482, "PBEsol": 1.381, "LDA": 1.6, "one-shot HSE06": 1.367}], "agreement": {"margin": 0.02, "all methods": {"on_each_member's_sign": {"agree": 3, "disagree": 0}, "on_each_pair's_order": {"agree": 2, "disagree": 0, "too_close_to_tell": 1}}, "r²SCAN against r²SCAN+rVV10": {"on_each_member's_sign": {"agree": 3, "disagree": 0}, "on_each_pair's_order": {"agree": 2, "disagree": 0, "too_close_to_tell": 1}, "mean_difference": -0.246, "mean_absolute_difference_as_percent_of_the_mean_size": 13.3, "mean_absolute_difference_in_changes_between_members_as_percent_of_their_mean_size": 7.3}, "PBEsol against r²SCAN+rVV10": {"on_each_member's_sign": {"agree": 3, "disagree": 0}, "on_each_pair's_order": {"agree": 2, "disagree": 0, "too_close_to_tell": 1}, "mean_difference": -0.347, "mean_absolute_difference_as_percent_of_the_mean_size": 18.8, "mean_absolute_difference_in_changes_between_members_as_percent_of_their_mean_size": 8.9}, "LDA against r²SCAN+rVV10": {"on_each_member's_sign": {"agree": 3, "disagree": 0}, "on_each_pair's_order": {"agree": 2, "disagree": 0, "too_close_to_tell": 1}, "mean_difference": -0.1, "mean_absolute_difference_as_percent_of_the_mean_size": 5.4, "mean_absolute_difference_in_changes_between_members_as_percent_of_their_mean_size": 25.7}, "one-shot HSE06 against r²SCAN+rVV10": {"on_each_member's_sign": {"agree": 3, "disagree": 0}, "on_each_pair's_order": {"agree": 2, "disagree": 0, "too_close_to_tell": 1}, "mean_difference": -0.369, "mean_absolute_difference_as_percent_of_the_mean_size": 20.0, "mean_absolute_difference_in_changes_between_members_as_percent_of_their_mean_size": 12.0}}}, {"quantity": "the film's energy over the compound's usual crystal, in meV per cation", "methods_and_checks": ["Single points, in VASP unless another code is named, on r²SCAN+rVV10 structures that the learned potential PET-MAD searched, at 0 K with static nuclei. One-shot HSE06 is HSE06's energy and levels on r²SCAN+rVV10's orbitals, without self-consistency. r²SCAN+rVV10's bare surface energies, as means over Wulff shapes, against 17 measured on oxides, nearly all by calorimetry on powders: 28% off on average (our mark is 25%), and 7 are too large in size; the changes between them are 79% off (mark 50%), and 37 of 49 go the right way. This missed our marks. The measurements disagree too: monoclinic ZrO2 has 3.45 J/m² by its heat of solution (Radha et al., 2009), and 1.93 by that of adsorbing water (Drazin and Castro, 2015). r²SCAN+rVV10's shifts of the outer atoms, against 18 from diffraction on TiO2, Al2O3, MgO and ZnO: 64% off on average (our mark is 40%), and 12 are too large in size; 16 of 18 have the right sign. This missed our marks. A search with twice the effort, from another seed, found a lower form, by over 0.02 J/m², in 0 of 40 bare films that keep their phase. The largest gain was 0.00 J/m², or 0% of their mean surface energy. The records give the forms so found, but a film with no such start may have missed as much."], "members": [{"member": "1×1", "note": "A film that we count as having left this phase is 0.11 J/m² lower in r²SCAN+rVV10. Any faces with which it leaves its phase are passed over, so its faces needn't be those that it has at other thicknesses.", "r²SCAN+rVV10": 611.6, "r²SCAN": 557.6, "PBEsol": 530.2, "LDA": 584.7, "one-shot HSE06": 538.9, "HSE06": 538.2}, {"member": "1×2", "note": "A film that we count as having left this phase is 0.11 J/m² lower in r²SCAN+rVV10. Any faces with which it leaves its phase are passed over, so its faces needn't be those that it has at other thicknesses.", "r²SCAN+rVV10": 612.7, "r²SCAN": 560.1, "PBEsol": 527.2, "LDA": 575.2, "one-shot HSE06": 539.6}, {"member": "2×1", "note": "It was cut through a plane of cations, which left at least one face grooved or stepped, with its outer plane only partly filled. Its layers here are equal groups of cations in order of their heights as cut, and one may span two planes.", "r²SCAN+rVV10": 557.5, "r²SCAN": 507.5, "PBEsol": 477.3, "LDA": 516.5, "one-shot HSE06": 491.1}], "agreement": {"margin": 3.0, "all methods": {"on_each_member's_sign": {"agree": 3, "disagree": 0}, "on_each_pair's_order": {"agree": 2, "disagree": 0, "too_close_to_tell": 1}}, "r²SCAN against r²SCAN+rVV10": {"on_each_member's_sign": {"agree": 3, "disagree": 0}, "on_each_pair's_order": {"agree": 2, "disagree": 0, "too_close_to_tell": 1}, "mean_difference": -52.2, "mean_absolute_difference_as_percent_of_the_mean_size": 8.8, "mean_absolute_difference_in_changes_between_members_as_percent_of_their_mean_size": 7.2}, "PBEsol against r²SCAN+rVV10": {"on_each_member's_sign": {"agree": 3, "disagree": 0}, "on_each_pair's_order": {"agree": 2, "disagree": 0, "too_close_to_tell": 1}, "mean_difference": -82.4, "mean_absolute_difference_as_percent_of_the_mean_size": 13.9, "mean_absolute_difference_in_changes_between_members_as_percent_of_their_mean_size": 9.6}, "LDA against r²SCAN+rVV10": {"on_each_member's_sign": {"agree": 3, "disagree": 0}, "on_each_pair's_order": {"agree": 2, "disagree": 0, "too_close_to_tell": 1}, "mean_difference": -35.1, "mean_absolute_difference_as_percent_of_the_mean_size": 5.9, "mean_absolute_difference_in_changes_between_members_as_percent_of_their_mean_size": 25.5}, "one-shot HSE06 against r²SCAN+rVV10": {"on_each_member's_sign": {"agree": 3, "disagree": 0}, "on_each_pair's_order": {"agree": 2, "disagree": 0, "too_close_to_tell": 1}, "mean_difference": -70.7, "mean_absolute_difference_as_percent_of_the_mean_size": 11.9, "mean_absolute_difference_in_changes_between_members_as_percent_of_their_mean_size": 12.1}}}, {"quantity": "the film's gap, in eV", "methods_and_checks": ["Single points, in VASP unless another code is named, on r²SCAN+rVV10 structures that the learned potential PET-MAD searched, at 0 K with static nuclei. One-shot HSE06 is HSE06's energy and levels on r²SCAN+rVV10's orbitals, without self-consistency. The crystals' ionisation energies in HSE06, one-shot or self-consistent, against 9 from photoemission on oxides and GaN: 7% off on average (our mark is 10%), and 3 are too large in size; the changes between them are 71% off (mark 50%), and 24 of 27 go the right way. This missed our marks. A search with twice the effort, from another seed, found a lower form, by over 0.02 J/m², in 0 of 40 bare films that keep their phase. The largest gain was 0.00 J/m², or 0% of their mean surface energy. The records give the forms so found, but a film with no such start may have missed as much. One-shot gaps are wider than self-consistent ones by 10% in TiO2, 32% in CeO2, and within 5% of them in our other compounds that had both."], "members": [{"member": "1×1", "note": "A film that we count as having left this phase is 0.11 J/m² lower in r²SCAN+rVV10. Any faces with which it leaves its phase are passed over, so its faces needn't be those that it has at other thicknesses.", "r²SCAN+rVV10": 3.97, "one-shot HSE06": 5.18, "HSE06": 5.07}, {"member": "1×2", "note": "A film that we count as having left this phase is 0.11 J/m² lower in r²SCAN+rVV10. Any faces with which it leaves its phase are passed over, so its faces needn't be those that it has at other thicknesses.", "r²SCAN+rVV10": 3.66, "one-shot HSE06": 4.86}, {"member": "2×1", "note": "It was cut through a plane of cations, which left at least one face grooved or stepped, with its outer plane only partly filled. Its layers here are equal groups of cations in order of their heights as cut, and one may span two planes.", "r²SCAN+rVV10": 4.32, "one-shot HSE06": 5.54}], "agreement": {"margin": 0.05, "all methods": {"on_each_member's_sign": {"agree": 3, "disagree": 0}, "on_each_pair's_order": {"agree": 3, "disagree": 0}}, "one-shot HSE06 against r²SCAN+rVV10": {"on_each_member's_sign": {"agree": 3, "disagree": 0}, "on_each_pair's_order": {"agree": 3, "disagree": 0}, "mean_difference": 1.21, "mean_absolute_difference_as_percent_of_the_mean_size": 30.4, "mean_absolute_difference_in_changes_between_members_as_percent_of_their_mean_size": 3.0}}}, {"quantity": "the crystal's ionisation energy through the film's faces, as their mean, in eV", "methods_and_checks": ["Single points, in VASP unless another code is named, on r²SCAN+rVV10 structures that the learned potential PET-MAD searched, at 0 K with static nuclei. One-shot HSE06 is HSE06's energy and levels on r²SCAN+rVV10's orbitals, without self-consistency. The crystals' ionisation energies in HSE06, one-shot or self-consistent, against 9 from photoemission on oxides and GaN: 7% off on average (our mark is 10%), and 3 are too large in size; the changes between them are 71% off (mark 50%), and 24 of 27 go the right way. This missed our marks. A search with twice the effort, from another seed, found a lower form, by over 0.02 J/m², in 0 of 40 bare films that keep their phase. The largest gain was 0.00 J/m², or 0% of their mean surface energy. The records give the forms so found, but a film with no such start may have missed as much. One-shot gaps are wider than self-consistent ones by 10% in TiO2, 32% in CeO2, and within 5% of them in our other compounds that had both."], "members": [{"member": "1×1", "note": "A film that we count as having left this phase is 0.11 J/m² lower in r²SCAN+rVV10. Any faces with which it leaves its phase are passed over, so its faces needn't be those that it has at other thicknesses.", "r²SCAN+rVV10": 7.09, "one-shot HSE06": 7.82, "HSE06": 7.79}, {"member": "1×2", "note": "A film that we count as having left this phase is 0.11 J/m² lower in r²SCAN+rVV10. Any faces with which it leaves its phase are passed over, so its faces needn't be those that it has at other thicknesses.", "r²SCAN+rVV10": 6.87, "one-shot HSE06": 7.59}, {"member": "2×1", "note": "It was cut through a plane of cations, which left at least one face grooved or stepped, with its outer plane only partly filled. Its layers here are equal groups of cations in order of their heights as cut, and one may span two planes.", "r²SCAN+rVV10": 6.72, "one-shot HSE06": 7.44}], "agreement": {"margin": 0.05, "all methods": {"on_each_member's_sign": {"agree": 3, "disagree": 0}, "on_each_pair's_order": {"agree": 3, "disagree": 0}}, "one-shot HSE06 against r²SCAN+rVV10": {"on_each_member's_sign": {"agree": 3, "disagree": 0}, "on_each_pair's_order": {"agree": 3, "disagree": 0}, "mean_difference": 0.723, "mean_absolute_difference_as_percent_of_the_mean_size": 10.5, "mean_absolute_difference_in_changes_between_members_as_percent_of_their_mean_size": 2.7}}}, {"quantity": "the mean surface stress, in N/m", "methods_and_checks": ["Single points, in VASP unless another code is named, on r²SCAN+rVV10 structures that the learned potential PET-MAD searched, at 0 K with static nuclei. One-shot HSE06 is HSE06's energy and levels on r²SCAN+rVV10's orbitals, without self-consistency. It hasn't been checked against measurements. A search with twice the effort, from another seed, found a lower form, by over 0.02 J/m², in 0 of 40 bare films that keep their phase. The largest gain was 0.00 J/m², or 0% of their mean surface energy. The records give the forms so found, but a film with no such start may have missed as much."], "members": [{"member": "1×1", "note": "A film that we count as having left this phase is 0.11 J/m² lower in r²SCAN+rVV10. Any faces with which it leaves its phase are passed over, so its faces needn't be those that it has at other thicknesses.", "r²SCAN+rVV10": 1.43}, {"member": "1×2", "note": "A film that we count as having left this phase is 0.11 J/m² lower in r²SCAN+rVV10. Any faces with which it leaves its phase are passed over, so its faces needn't be those that it has at other thicknesses.", "r²SCAN+rVV10": 0.57}, {"member": "2×1", "note": "It was cut through a plane of cations, which left at least one face grooved or stepped, with its outer plane only partly filled. Its layers here are equal groups of cations in order of their heights as cut, and one may span two planes.", "r²SCAN+rVV10": 2.26}]}]}